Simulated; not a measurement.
{"material": "Hf0.5Zr0.5O2 with Ho on 18.8% of the cation sites and compensating vacancies on 4.69% of the O sites, stress-free", "series": ["Hf0.5Zr0.5O2 with 6 X on cation sites and 3 anion vacancies, in a cell of 32 formula units, stress-free: the element X changes", "Hf0.5Zr0.5O2 with 2n Ho on cation sites and n anion vacancies, in a cell of 32 formula units, stress-free: the number n changes", "Fluorite oxides with 6 Ho on cation sites and 3 anion vacancies, in a cell of 32 formula units, stress-free: the host changes"], "method": "Plane-wave PAW DFT in our DFT code, with static nuclei, in a neutral periodic cell of 32 formula units, Hf13Zr13Ho6O61. Structures were searched with the learned potential PET-MAD, which also proposed the steps, and relaxed on r²SCAN+rVV10's forces at the k-point (¼, ¼, ¼). Values in r²SCAN, PBEsol and LDA are each relaxed again in that functional, on its own lattice, and HSE06's are single points on the r²SCAN+rVV10 structures. Energies, gaps and charges are taken on four k-points that include Γ, after a search for lower electronic states, which also tries spin in the main method, and in the others if the gap is narrow. A gap is between the last filled and the first empty level there, a defect's included. The smooth cutoff is centred at 570 eV, or 510 eV in HSE06. The cell's edges are free and its angles held. The polar phase's long axis is a, its polar and spacer layers alternate along b, and its polar axis is c. Space groups are those of the pure oxides. The starting state was tested for a plateau by relaxing its atoms further, towards 0.001 eV/Å, and then its cell if they moved, and any fall of over 0.5 meV per formula unit was kept. The reversed states and any minimum on a route weren't tested so. The cations are in one fixed quasi-random arrangement. The 4f shell of Ho is held in the core. Coordinations are Hoppe's effective ones, with their weighted bond lengths. The dopants' and vacancies' sites aren't searched again in the reversed state, so it can differ in energy. Uniform reversal is a climbing elastic band on which the rows of anions along c are held in step, as is the ions' net shift along a and b. The atoms are otherwise free. A barrier is its top over the starting state. That top wasn't tested for a second unstable direction, so a lower way may lie beside it. The polarisation is half the charge that a reversal moves along c, by Berry phases. Those phases, and the images' and the reversed state's energies, are at (¼, ¼, ¼). The steepest slope is the field along c at which the band's own path would run downhill throughout. Nothing is relaxed in a field, so it only estimates the intrinsic coercive field. Real films switch by nuclei and moving walls, at lower fields.", "known_errors": ["The checks against measurements give mean differences, for r²SCAN+rVV10 unless another method is named. Our marks were set beforehand. A value's is in brackets, and changes between compositions or stresses have to be within 50% of their size, with 80% going the right way.", "The polarisation by the tetragonal route, against spontaneous ones inferred from Y-doped HfO2 films: 12% off on 3 values (mark 20%). This met our marks.", "That polarisation, against √3 times the remanent one of (111) HfO2 films with Ce, Y or Zr: 2.1 times as large on 5 values (mark 20%); the changes are 46% off; 2 of 2 go the right way. This missed our marks. A remanent value counts only the part of a film that is polar and switches.", "The steepest slope of a uniform reversal's energy against its polarisation, on the route where it's least, against the coercive fields along c of (111) HfO2 films with Ce, Y or Zr: 7.7 times as large on 5 values (mark 50%). This missed our marks. Films switch by nuclei and moving walls.", "Barriers have no measured values. Other dopants weren't checked, nor the effects of vacancies or strain.", "VASP's r²SCAN+rVV10 differs by 4% on 22 barriers (of 74 meV per formula unit on average).", "In undoped crystals, on 24 barriers (of 106 meV per formula unit on average), the differences from the RPA are 5% for r²SCAN+rVV10, 7% for r²SCAN, 5% for PBEsol, 9% for LDA and 12% for HSE06.", "The free path is searched twice, the second time harder, and the lower sound one is kept. ", "Our DFT code warns that the Berry phases' mesh is coarse, but 2×2×4 k-points changed 15 polarisations by 0.3% at most.", "Another quasi-random arrangement of the dopants changed 48 uniform barriers by 11% on average, and 37 meV per formula unit at most."], "doubts": ["Some of these results are doubtful; see the notes after them."], "starting_state": {"r²SCAN+rVV10": {"a_b_c_A": [5.234, 5.126, 5.132], "volume_per_cation_site_A3": 34.42, "by_element": {"Ho": {"coordination": 6.7, "bond_A": 2.282, "bader_charge_e": 2.2}, "Hf": {"coordination": 6.5, "bond_A": 2.123, "bader_charge_e": 2.72}, "Zr": {"coordination": 6.4, "bond_A": 2.137, "bader_charge_e": 2.68}, "O": {"coordination": 3.4, "bond_A": 2.15, "bader_charge_e": -1.37}}, "mean_anion_shifts_from_fluorite_A": {"tetragonal_along_a": 0.241, "polar_along_c": 0.185, "antipolar_along_c": 0.173}}, "gap_eV": {"r²SCAN+rVV10": 4.21, "HSE06": 5.29}}, "uniform_reversal": {"by the tetragonal structure": {"motion": "The threefold oxygens go back through their fluorite sites, and the same layers end polar.", "no_band_to_a_reversed_state": "In r²SCAN+rVV10 the reversed state relaxed to a structure nearer to the tetragonal phase. It ended 0.33 Å rms from the pure tetragonal phase, with 2 atoms over 0.7 Å from its sites, and 21% of the way to the antipolar phase.", "r²SCAN+rVV10": {"tetragonal_minimum": "a distorted one, in which only 49% of the Hf and Zr that could have eight bonds keep them", "anions'_mean_travel_against_the_cations_A": 0.179, "effective_charge_of_an_anion_over_that_travel_e": -1.99, "images": {"charge_switched_uC_per_cm2": [0.0, 4.2, 9.2, 14.5, 21.0, 27.1, 31.5], "energy_meV_per_formula_unit": [0.0, 3.1, 6.1, 4.1, -2.1, -11.7, -16.6], "largest_force_left_eV_per_A": 0.03}}, "top": {"r²SCAN+rVV10": {"a_b_c_A": [5.213, 5.128, 5.136], "volume_per_cation_site_A3": 34.32, "by_element": {"Ho": {"coordination": 6.9, "bond_A": 2.292, "bader_charge_e": 2.21}, "Hf": {"coordination": 6.5, "bond_A": 2.125, "bader_charge_e": 2.72}, "Zr": {"coordination": 6.3, "bond_A": 2.138, "bader_charge_e": 2.68}, "O": {"coordination": 3.3, "bond_A": 2.153, "bader_charge_e": -1.37}}, "mean_anion_shifts_from_fluorite_A": {"tetragonal_along_a": 0.201, "polar_along_c": 0.126, "antipolar_along_c": 0.107}}, "gap_eV": {"r²SCAN+rVV10": 4.17, "HSE06": 5.24}}}, "with the layers changing roles": {"motion": "The spacer layers turn polar as the polar ones turn into spacers. Halfway is the Pbcn structure, or the tetragonal one where the antipolar shift vanishes.", "no_band_to_a_reversed_state": "In r²SCAN+rVV10 the reversed state relaxed to a structure nearer to the tetragonal phase. It ended 0.33 Å rms from the pure tetragonal phase, with 2 atoms over 0.7 Å from its sites, and 21% of the way to the antipolar phase."}, "across the cation planes": {"motion": "The threefold oxygens go on through a plane of cations, by the Pbcm structure. That moves charge the opposite way to the other two routes.", "no_band_to_a_reversed_state": "In r²SCAN+rVV10 the reversed state distorted past our own limits for counting it as that phase, or changed its variant. It ended 0.35 Å rms from the pure polar phase, with 6 atoms over 0.7 Å from its sites, and 39% of the way to the antipolar phase."}}, "notes_on_the_results": {"doubts": ["The cell that is listed as the polar phase is strongly distorted, and lies 32% of the way to the antipolar phase. The other energies count from it.", "Of two searches for the stress-free polar phase, before any neutral vacancy was added, the less distorted cell was kept, which lay 32% of the way to another phase or variant. The other, at 38%, was 20 meV per formula unit lower in r²SCAN+rVV10."]}, "run_times": ["tighter r²SCAN+rVV10 relaxations of the phases in our DFT code, 12 runs (93 atoms): 64 to 134 s each on 8 vCPUs (AMD EPYC 9755).", "one route's r²SCAN+rVV10 relaxations and elastic bands in our DFT code, with starts and steps from PET-MAD, 3 runs (93 atoms): 456 to 1,309 s each on 8 vCPUs (AMD EPYC 9755).", "r²SCAN+rVV10 single points in our DFT code, with a search for lower electronic states and Bader charges (93 atoms): 1,382 s on 8 vCPUs (AMD EPYC 9755).", "the phases, bands and saddle relaxed again in r²SCAN, in our DFT code, with steps from PET-MAD (93 atoms): 302 s on 8 vCPUs (AMD EPYC 9755).", "tighter r²SCAN relaxations of the phases in our DFT code (93 atoms): 332 s on 8 vCPUs (AMD EPYC 9755).", "r²SCAN single points in our DFT code, with a search for lower electronic states (93 atoms): 473 s on 8 vCPUs (AMD EPYC 9755).", "the phases, bands and saddle relaxed again in PBEsol, in our DFT code, with steps from PET-MAD (93 atoms): 240 s on 8 vCPUs (AMD EPYC 9755).", "tighter PBEsol relaxations of the phases in our DFT code (93 atoms): 171 s on 8 vCPUs (AMD EPYC 9755).", "PBEsol single points in our DFT code, with a search for lower electronic states (93 atoms): 216 s on 8 vCPUs (AMD EPYC 9755).", "the phases, bands and saddle relaxed again in LDA, in our DFT code, with steps from PET-MAD (93 atoms): 213 s on 8 vCPUs (AMD EPYC 9755).", "tighter LDA relaxations of the phases in our DFT code (93 atoms): 182 s on 8 vCPUs (AMD EPYC 9755).", "LDA single points in our DFT code, with a search for lower electronic states (93 atoms): 325 s on 8 vCPUs (AMD EPYC 9755).", "HSE06 single points in our DFT code, with a search for lower electronic states (93 atoms): 46 s on one H100.", "r²SCAN+rVV10 single points in our DFT code, with a search for lower electronic states and Berry phases (93 atoms): 607 s on 8 vCPUs (AMD EPYC 9755).", "r²SCAN+rVV10 single points in our DFT code, with a search for lower electronic states, 2 runs (93 atoms): 229 to 236 s each on 8 vCPUs (AMD EPYC 9755)."]}